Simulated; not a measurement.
{"formula": "AgZn2InS4", "space_group": "I-42m", "property": "elastic stiffness", "method": {"name": "r²SCAN, from the stresses under strains of about 1% with the atoms relaxed, at 0 K", "program": "dft", "known_error": "In our tests of r²SCAN on semiconductors and insulators without moments, the bulk modulus was typically 6% from the measured one (167 crystals), and the shear modulus 4%, mostly too high (57)."}, "notes": ["The constants are the independent ones, in Voigt's notation, with x along a and y in the plane of a and b.", "The first three moduli are a polycrystal's, as Hill's means of Reuss's and Voigt's bounds, and they give the sound speeds and the Debye temperature. The hydrostatic bulk modulus is a single crystal's, in the limit of zero pressure. The minimum conductivity is Cahill's estimate of what vibrations alone would carry in the same solid fully disordered, at high temperature, and isn't the crystal's.", "An elastically stable crystal can still have unstable vibrations.", "The remaining notes are on the crystal's structure and ground state.", "r²SCAN puts Cu's and Ag's filled d levels too high, so such a compound's gap is typically 0.6 to 1.1 eV too narrow, and can close."], "structure": {"cell": {"a": 5.588, "c": 11.236}, "sites": [["Ag", "2a", 0, 0, 0], ["Zn", "4d", 0, 0.5, 0.25], ["In", "2b", 0, 0, 0.5], ["S", "8i", 0.2455, 0.2455, 0.3637]], "relaxed_in": "r²SCAN", "starting_structure": "a calculated one, made by putting other elements into a structure from the Materials Project or the Crystallography Open Database and relaxing it with the learned potential PET-OMat"}, "values": {"bulk_modulus_GPa": 69.1, "shear_modulus_GPa": 23.5, "young_modulus_GPa": 63.3, "poisson_ratio": 0.35, "elastically_stable": true, "elastic_constants_GPa": {"C11": 86.4, "C12": 58.4, "C13": 60.3, "C33": 91.9, "C44": 32.3, "C66": 33.9}, "density_g_per_cm3": 4.56, "hydrostatic_bulk_modulus_GPa": 69.0, "bulk_modulus_bounds_GPa": [69.0, 69.2], "shear_modulus_bounds_GPa": [21.6, 25.4], "universal_anisotropy_index": 0.89, "bulk_over_shear_modulus": 2.94, "young_moduli_along_x_y_z_GPa": [39.3, 39.3, 41.7], "linear_compressibilities_along_x_y_z_per_TPa": [5.24, 5.24, 4.01], "longitudinal_sound_speed_km_per_s": 4.69, "transverse_sound_speed_km_per_s": 2.27, "mean_sound_speed_km_per_s": 2.55, "debye_temperature_K": 271, "minimum_lattice_thermal_conductivity_W_per_m_K": 0.66}, "ground_state": {"method": "r²SCAN", "program": "dft", "energy_above_hull_meV_per_atom": 18, "magnetic_order": "none"}, "run_times": {"this_property": ["r²SCAN relaxation in a fixed cell for the elastic constants, 2 runs (8 atoms, 147 k-points, 4 steps): 12 to 14 s each on 16 vCPUs (AMD EPYC).", "r²SCAN relaxation in a fixed cell for the elastic constants, 3 runs (8 atoms, 147 k-points): from 11 s (2 steps) to 29 s (4 steps) on 4 vCPUs (AMD EPYC), summing to 65 s.", "Together these used 11 vCPU-minutes."]}}